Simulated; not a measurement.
{"formula": "La4N2Te2Se", "space_group": "C2/m", "property": "relaxed structure and formation energy", "method": {"name": "r²SCAN+rVV10", "program": "dft", "known_error": "On compounds with a large volume per atom in our tests, it missed measured formation enthalpies by 0.06 eV per atom and volumes by 1.7% on average. Its competing phases and elements may have used any of our builds. Put on one zero, their energies agreed within 0.13 meV per atom in nine of ten, but about one magnetic run in fifty ended in another state."}, "notes": ["A learned potential took the relaxation's first steps, and DFT finished it. No distortion of lower symmetry was looked for, except any that an order of spins or orbitals brings, so the crystal may be unstable against one.", "The values with spin–orbit coupling rest on a further run, with no atom moved. All the others leave it out.", "The hull is built from a list of measured and predicted phases of these elements, in the same method. Most of those were relaxed by a learned potential and then loosely by DFT, which in a few left the potential's cell as it was.", "A label such as La1 counts that element's sites, in the structure's order.", "Our list of phases has no other structure of this formula, so none was compared.", "Without spin–orbit coupling, a narrow gap in r²SCAN+rVV10 of a compound of Sb, Te, Hg or Tl can be too wide as well as too narrow."], "values": {"formation_energy_eV_per_atom": -1.999, "energy_above_hull_meV_per_atom": 5, "cohesive_energy_eV_per_atom": 5.8, "band_gap_eV": 0.97, "gap_is_direct": true, "least_direct_gap_eV": 0.97, "density_g_per_cm3": 6.21, "volume_Å3_per_atom": 27.26, "magnetic_order": "none", "formation_energy_with_spin_orbit_eV_per_atom": -1.996, "band_gap_with_spin_orbit_eV": 0.87, "least_direct_gap_with_spin_orbit_eV": 0.87, "dimensions_of_bonding": 3, "is_polar": false, "nearest_neighbours_Å": {"La–N": 2.21, "La–Se": 3.02, "La–Te": 3.37}, "neighbours": {"La1": "3 N (1 at 2.40 and 2 at 2.47 Å), 1 Se at 3.19 Å and 3 Te (2 at 3.51 and 1 at 3.60 Å)", "La2": "1 N at 2.21 Å, 2 Se at 3.02 Å, 4 Te (2 at 3.37 and 2 at 3.60 Å) and 2 La at 3.79 and 3.80 Å", "N": "4 La (1 at 2.21, 1 at 2.40 and 2 at 2.47 Å)", "Te": "7 La (2 at 3.37, 2 at 3.51 and 3 at 3.60 Å)", "Se": "6 La (4 at 3.02 and 2 at 3.19 Å)"}, "shortest_distances_of_other_pairs_Å": {"La–La": 3.71}, "lowest_mixture_of_other_formulas": [{"formula": "La4N2Te3", "space_group": "Pnma", "share_of_atoms": 0.667, "formation_energy_eV_per_atom": -1.927, "structure_is_from": "the Materials Project"}, {"formula": "La4N2Se3", "space_group": "C2/c", "share_of_atoms": 0.333, "formation_energy_eV_per_atom": -2.159, "structure_is_from": "the Materials Project"}], "energy_above_that_mixture_meV_per_atom": 5}, "structure": {"cell": {"a": 16.084, "b": 4.196, "c": 7.754, "beta": 110.34}, "sites": [["La", "4i", 0.2117, 0, 0.155], ["La", "4i", 0.4591, 0, 0.2396], ["N", "4i", 0.3265, 0, 0.0234], ["Te", "4i", 0.1318, 0, 0.5354], ["Se", "2a", 0, 0, 0]], "relaxed_in": "r²SCAN+rVV10", "before_relaxation": {"source": "a calculated one from the Alexandria database", "space_group": "C2/m", "cell": {"a": 16.222, "b": 4.212, "c": 7.833, "beta": 110.67}, "sites": [["La", "4i", 0.2125, 0, 0.1531], ["La", "4i", 0.4586, 0, 0.2385], ["N", "4i", 0.3257, 0, 0.0238], ["Te", "4i", 0.1308, 0, 0.5367], ["Se", "2a", 0, 0, 0]]}}, "notes_on_the_results": {"notes": ["Through its 3 N, 3 Te and 1 Se, La1 shares a face with 1 La, edges with 11 La, and corners with 7 La. Through its 1 N, 4 Te and 2 Se, La2 shares faces with 4 La, edges with 8 La, and corners with 8 La.", "The formation energy is relative to double hcp La, N₂ molecules, trigonal Te and trigonal Se.", "No moments survive from a start with parallel spins.", "The band gap is direct, at Γ."]}, "run_times": {"relaxation_and_ground_state": ["The learned potential PET-MAD, first guess at the structure, which DFT may not use (9 atoms): 13 s on 4 vCPUs (AMD EPYC).", "r²SCAN+rVV10 single point, 3 runs (9 atoms): from 12 s (60 k-points) to 21 s (160 k-points) on 4 vCPUs (AMD EPYC), summing to 47 s.", "r²SCAN+rVV10 single point (9 atoms, 192 k-points): 10 s on 16 vCPUs (AMD EPYC).", "r²SCAN+rVV10 relaxation (9 atoms, 80 k-points, 5 steps): 11 s on 16 vCPUs (AMD EPYC).", "r²SCAN+rVV10 single point with band energies (9 atoms, 96 k-points, bands at 178 k-points): 13 s on 16 vCPUs (AMD EPYC).", "r²SCAN+rVV10 single point with band energies (9 atoms, 96 k-points, bands at 29 k-points): 20 s on 4 vCPUs (AMD EPYC).", "r²SCAN+rVV10+SOC single point with band energies (9 atoms, 60 k-points, bands at 10 k-points): 17 s on 16 vCPUs (AMD EPYC).", "Together these used 19 vCPU-minutes."]}}